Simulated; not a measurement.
{"formula": "Na3Ag3CdBr8", "space_group": "R-3m", "property": "effective masses", "method": {"name": "r²SCAN+rVV10 without spin–orbit coupling or phonons, as the bare bands' conductivity masses, averaged over each edge's carriers at 300 K", "program": "The DFT code and BoltzTraP2 26.3.1", "known_error": "We have no test on bands as narrow as its holes', whose masses depend strongly on the functional, and whose real carriers often hop as small polarons, while in our tests the electrons' masses of 12 semiconductors were 8% off HSE06's."}, "notes": ["A carrier's mass is the harmonic mean over directions.", "The distance to the next band is the least at one k-point, among the states within 0.1 eV of the edge.", "Spin–orbit coupling splits a degenerate valence top, and can make the holes' density-of-states mass lighter.", "Coordinates of k are in the reciprocal axes of the conventional cell.", "The remaining notes are on the crystal's structure and ground state.", "r²SCAN+rVV10 puts Cu's and Ag's filled d levels too high, so such a compound's gap is typically 1 to 2 eV too narrow, and can close."], "caution": "Some of these results are doubtful; see the notes after them.", "values": {"electron_mass_mₑ": 0.32, "electron_density_of_states_mass_mₑ": 0.31, "effective_density_of_conduction_states_at_300_K_per_cm3": 4.3e+18, "conduction_bottom_at": "Γ", "distance_to_the_next_conduction_band_eV": 0.77, "hole_mass_mₑ": 3.2, "hole_masses_by_direction_mₑ": {"in the ab plane": 2.6, "along c": 5.2}, "hole_density_of_states_mass_mₑ": 8.7, "effective_density_of_valence_states_at_300_K_per_cm3": 6.5e+20, "valence_top_at": "zone-boundary point k = (0, 0, 1.5)", "distance_to_the_next_valence_band_eV": 0.0}, "structure": {"cell": {"a": 8.191, "c": 20.149}, "sites": [["Na", "9d", 0.5, 0, 0.5], ["Ag", "9e", 0.5, 0, 0], ["Cd", "3a", 0, 0, 0], ["Br", "6c", 0, 0, 0.252], ["Br", "18h", 0.1622, 0.8378, 0.0789]], "relaxed_in": "r²SCAN+rVV10", "starting_structure": "a calculated one from the Alexandria database"}, "ground_state": {"method": "r²SCAN+rVV10", "program": "dft", "energy_above_hull_meV_per_atom": 14, "magnetic_order": "none"}, "notes_on_the_results": {"notes": ["The valence band comes within 0.02 eV of its top at Γ too.", "Two bands meet at the valence top, to within 5 meV.", "HSE06 puts a band edge in another valley, so the masses may differ from these.", "The remaining notes are on the crystal's structure and ground state.", "The crystal's relaxation began in space group C2/m with 15 atoms in the primitive cell, and ended within 0.03 Å of the higher symmetry of space group R-3m."]}, "run_times": {"this_property": ["r²SCAN+rVV10 single point with band energies (15 atoms, 3×3×3 k-mesh, bands at 19 k-points): 14 s on 4 vCPUs (Intel Xeon).", "r²SCAN+rVV10 single point with band energies, 5 runs (15 atoms, 3×3×3 k-mesh): from 16 s (bands at 129 k-points) to 30 s (bands at 320 k-points) on 16 vCPUs (Intel Xeon), summing to 1.9 min.", "BoltzTraP2, band interpolation and Boltzmann transport (15 atoms, 7 bands, 513 irreducible k-points): 12 s on 4 vCPUs (Intel Xeon).", "Together these used 32 vCPU-minutes."]}}